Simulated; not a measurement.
{"formula": "Na2Cu2ThSe4", "space_group": "C2/m", "property": "refractive index and optical absorption", "method": {"name": "r²SCAN by independent particles, moved to HSE06's gap, without excitons, local fields, phonons or spin–orbit coupling", "program": "dft", "known_error": "In our tests on 54 crystals with direct gaps over 1.2 eV, it missed the refractive index measured below the gap by 3% on average, while Abbe numbers were about a quarter too high, and absorption near the edge was often only half the measured."}, "notes": ["The onsets share the error of HSE06's gap. In our tests on 80 compounds of Cu or Ag, HSE06 missed the measured gap by 0.35 eV on average, and was usually too narrow.", "The remaining notes are on the crystal's structure and ground state.", "r²SCAN puts Cu's and Ag's filled d levels too high, so such a compound's gap is typically 0.6 to 1.1 eV too narrow, and can close."], "caution": "Some of these results are doubtful; see the notes after them.", "values": {"refractive_index_at_long_wavelengths": 2.56, "electronic_permittivity": 6.53, "refractive_index_at_589_nm": 2.87, "refractive_index_at_589_nm_by_polarisation": {"at 35° from c": 2.7, "along b": 2.92, "at 11° from a": 2.98}, "birefringence_at_long_wavelengths": 0.181, "birefringence_at_589_nm": 0.285, "abbe_number": null, "onset_of_direct_absorption_at_1_per_μm_eV": 2.14, "onset_above_band_gap_eV": 0.64, "onset_of_direct_absorption_at_10_per_μm_eV": 3.0, "direct_absorption_at_589_nm_per_μm": 0.75, "efficiency_of_an_ideal_solar_cell_0.5_μm_thick_by_direct_absorption_percent": 15.0}, "structure": {"cell": {"a": 14.75, "b": 4.07, "c": 7.648, "beta": 113.65}, "sites": [["Na", "4i", 0.1353, 0, 0.5722], ["Cu", "4i", 0.3136, 0, 0.0035], ["Th", "2a", 0, 0, 0], ["Se", "4i", 0.2137, 0, 0.205], ["Se", "4i", 0.4836, 0, 0.2568]], "relaxed_in": "r²SCAN", "starting_structure": "a calculated one from the Alexandria database"}, "ground_state": {"method": "r²SCAN", "program": "dft", "energy_above_hull_meV_per_atom": 25, "magnetic_order": "none"}, "notes_on_the_results": {"notes": ["Every transition is moved up by 0.49 eV, which makes the least direct gap 1.50 eV, as in HSE06. That is also its band gap.", "The transition across r²SCAN's least direct gap, at Γ, is weak: its Kane energy 2|p|²/m is 0.04 eV, as a mean over polarisations. The first transition at that point whose mean Kane energy is 1 eV or more lies 0.64 eV higher.", "Direct absorption that is under 1 per μm, but can still matter in a thick piece, begins at the least direct gap of 1.50 eV.", "Some polarisation reaches 1 per μm at 2.04 eV, and at 2.20 eV all of them do, a spread of 0.15 eV. The first polarisation lies nearly perpendicular to the bc plane and the last at 34° from c, 64° apart.", "Up to 8 eV, the mean ε₂, smoothed by 0.1 eV, has peaks of 8.1 at 3.9 eV and 8.2 at 6.8 eV.", "Light of 589 nm lies above the direct gap, so the index there is the real part of a complex one, which we haven't tested and which can change fast with the wavelength. The mean index rises by 0.2792 from 656 to 486 nm, for an Abbe number of 6.7, which doesn't count, since the crystal absorbs at or near those wavelengths.", "Sunlight (AM1.5G) offers 29.1 mA/cm² above the band gap of 1.50 eV, of which a film 500 nm thick on a mirror, with no reflection at its front, absorbs 13.8. With only the radiative loss of a perfect absorber with that gap, a film's efficiency would be 15.0%."]}, "run_times": {"this_property": ["HSE06 single point with band energies (9 atoms, 80 k-points, bands at 2 k-points): 49 s on 16 vCPUs (Intel Xeon).", "r²SCAN single point with independent-particle optics (9 atoms, 80 k-points, 118 bands, k·p interpolation between the k-points): 79 s on 4 vCPUs (Intel Xeon).", "r²SCAN single point with independent-particle optics (9 atoms, 80 k-points, 1 k-point for the optics, 26 empty bands): 13 s on 4 vCPUs (AMD EPYC).", "Together these used 19 vCPU-minutes."]}}